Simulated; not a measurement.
{"formula": "SrTiV2O8", "space_group": "C2/m", "property": "infrared spectrum", "method": {"name": "r²SCAN, from the harmonic vibrations at Γ and the Born charges", "program": "dft", "known_error": "In our tests of r²SCAN on 200 measured infrared and Raman lines of 41 crystals, half of the frequencies were within 1.6% and nine in ten within 7%, soft ones worst, but no intensity was compared with a measurement."}, "notes": ["By symmetry, the optical modes are 9Ag + 6Bg, seen in Raman spectra alone; and 7Au + 11Bu, seen in infrared spectra alone.", "Only a few kinds of bond are examined in naming a mode's motion, so it may also stretch others.", "The lines are at their harmonic, transverse frequencies. Stability away from Γ wasn't calculated. Intensities are areas, averaged over directions and for a mole of the formula as it's written. A relative one has the largest as 100, and is null where symmetry forbids the line. Brackets give the direction of the field that is absorbed. Only the main shares of the kinetic energy are given.", "The remaining notes are on the crystal's structure and ground state.", "In our tests on thirteen oxides of pentavalent V, the gap in r²SCAN was from 13% narrower than the measured one to 30% wider, and more often wider."], "caution": "The crystal's structure or ground state is in some doubt; see the notes after the results.", "values": {"infrared_active_lines": 18, "strongest_line_cm-1": 687, "its_intensity_km_per_mol": 3608, "total_intensity_km_per_mol": 18409, "highest_polar_longitudinal_frequency_cm-1": 996, "lines": [{"frequency_cm-1": 33, "symmetry": "Au (∥ b)", "relative_intensity": 0, "raman_active": false, "kinetic_energy": "Sr 55%, O 37%"}, {"frequency_cm-1": 92, "symmetry": "Bu (⊥ b)", "relative_intensity": 0, "raman_active": false, "kinetic_energy": "Sr 69%"}, {"frequency_cm-1": 123, "symmetry": "Ag", "relative_intensity": null, "raman_active": true, "kinetic_energy": "O 62%, V 38%", "motion": "shifts VO₄ groups"}, {"frequency_cm-1": 132, "symmetry": "Bg", "relative_intensity": null, "raman_active": true, "kinetic_energy": "O 94%", "motion": "turns VO₄ groups"}, {"frequency_cm-1": 133, "symmetry": "Bu (⊥ b)", "relative_intensity": 5, "raman_active": false, "kinetic_energy": "Sr 42%, O 39%"}, {"frequency_cm-1": 138, "symmetry": "Au (∥ b)", "relative_intensity": 7, "raman_active": false, "kinetic_energy": "O 60%, Ti 27%", "motion": "turns VO₄ groups"}, {"frequency_cm-1": 174, "symmetry": "Bg", "relative_intensity": null, "raman_active": true, "kinetic_energy": "O 66%, V 34%", "motion": "shifts VO₄ groups"}, {"frequency_cm-1": 189, "symmetry": "Ag", "relative_intensity": null, "raman_active": true, "kinetic_energy": "O 58%, V 42%", "motion": "shifts VO₄ groups"}, {"frequency_cm-1": 205, "symmetry": "Bu (⊥ b)", "relative_intensity": 5, "raman_active": false, "kinetic_energy": "O 58%, Sr 31%"}, {"frequency_cm-1": 213, "symmetry": "Au (∥ b)", "relative_intensity": 5, "raman_active": false, "kinetic_energy": "O 93%", "motion": "turns VO₄ groups"}, {"frequency_cm-1": 226, "symmetry": "Bu (⊥ b)", "relative_intensity": 55, "raman_active": false, "kinetic_energy": "Ti 67%, O 20%"}, {"frequency_cm-1": 241, "symmetry": "Bg", "relative_intensity": null, "raman_active": true, "kinetic_energy": "O 98%", "motion": "turns VO₄ groups"}, {"frequency_cm-1": 256, "symmetry": "Au (∥ b)", "relative_intensity": 74, "raman_active": false, "kinetic_energy": "Ti 49%, O 48%", "motion": "stretches Ti–O"}, {"frequency_cm-1": 312, "symmetry": "Au (∥ b)", "relative_intensity": 3, "raman_active": false, "kinetic_energy": "O 82%, V 18%", "motion": "bends VO₄ groups"}, {"frequency_cm-1": 327, "symmetry": "Bu (⊥ b)", "relative_intensity": 8, "raman_active": false, "kinetic_energy": "O 86%", "motion": "bends VO₄ groups"}, {"frequency_cm-1": 327, "symmetry": "Ag", "relative_intensity": null, "raman_active": true, "kinetic_energy": "O 71%, V 29%"}, {"frequency_cm-1": 359, "symmetry": "Bu (⊥ b)", "relative_intensity": 6, "raman_active": false, "kinetic_energy": "O 73%, V 21%", "motion": "bends VO₄ groups"}, {"frequency_cm-1": 371, "symmetry": "Ag", "relative_intensity": null, "raman_active": true, "kinetic_energy": "O 80%, V 20%", "motion": "bends VO₄ groups"}, {"frequency_cm-1": 385, "symmetry": "Bg", "relative_intensity": null, "raman_active": true, "kinetic_energy": "O 92%", "motion": "bends VO₄ groups"}, {"frequency_cm-1": 391, "symmetry": "Bu (⊥ b)", "relative_intensity": 36, "raman_active": false, "kinetic_energy": "O 59%, Ti 30%", "motion": "stretches Ti–O"}, {"frequency_cm-1": 394, "symmetry": "Ag", "relative_intensity": null, "raman_active": true, "kinetic_energy": "O 95%", "motion": "bends VO₄ groups"}, {"frequency_cm-1": 419, "symmetry": "Bg", "relative_intensity": null, "raman_active": true, "kinetic_energy": "O 85%, V 15%", "motion": "bends VO₄ groups"}, {"frequency_cm-1": 420, "symmetry": "Au (∥ b)", "relative_intensity": 17, "raman_active": false, "kinetic_energy": "O 91%", "motion": "bends VO₄ groups"}, {"frequency_cm-1": 439, "symmetry": "Bu (⊥ b)", "relative_intensity": 25, "raman_active": false, "kinetic_energy": "O 58%, Ti 39%", "motion": "stretches Ti–O"}, {"frequency_cm-1": 453, "symmetry": "Ag", "relative_intensity": null, "raman_active": true, "kinetic_energy": "O 97%", "motion": "bends VO₄ groups"}, {"frequency_cm-1": 687, "symmetry": "Au (∥ b)", "relative_intensity": 100, "raman_active": false, "kinetic_energy": "O 54%, V 41%", "motion": "stretches V–O antisymmetrically"}, {"frequency_cm-1": 694, "symmetry": "Bg", "relative_intensity": null, "raman_active": true, "kinetic_energy": "O 66%, V 34%", "motion": "stretches V–O antisymmetrically"}, {"frequency_cm-1": 737, "symmetry": "Bu (⊥ b)", "relative_intensity": 76, "raman_active": false, "kinetic_energy": "O 63%, V 32%", "motion": "stretches V–O antisymmetrically"}, {"frequency_cm-1": 748, "symmetry": "Ag", "relative_intensity": null, "raman_active": true, "kinetic_energy": "O 69%, V 31%", "motion": "stretches V–O antisymmetrically"}, {"frequency_cm-1": 838, "symmetry": "Bu (⊥ b)", "relative_intensity": 69, "raman_active": false, "kinetic_energy": "O 75%, V 25%", "motion": "stretches V–O antisymmetrically"}, {"frequency_cm-1": 937, "symmetry": "Bu (⊥ b)", "relative_intensity": 17, "raman_active": false, "kinetic_energy": "O 87%", "motion": "stretches V–O"}, {"frequency_cm-1": 939, "symmetry": "Ag", "relative_intensity": null, "raman_active": true, "kinetic_energy": "O 98%", "motion": "stretches V–O symmetrically"}, {"frequency_cm-1": 968, "symmetry": "Ag", "relative_intensity": null, "raman_active": true, "kinetic_energy": "O 70%, V 30%", "motion": "stretches V–O antisymmetrically"}]}, "structure": {"cell": {"a": 8.569, "b": 5.608, "c": 7.175, "beta": 91.98}, "sites": [["Sr", "2a", 0, 0, 0], ["Ti", "2c", 0, 0, 0.5], ["V", "4i", 0.367, 0, 0.7182], ["O", "4i", 0.2213, 0, 0.5523], ["O", "4i", 0.2962, 0, 0.9287], ["O", "8j", 0.022, 0.2403, 0.3037]], "relaxed_in": "r²SCAN", "starting_structure": "a calculated one, made by putting other elements into a structure from the Materials Project or the Crystallography Open Database and relaxing it with the learned potential PET-OMat"}, "ground_state": {"method": "r²SCAN", "program": "dft", "energy_above_hull_meV_per_atom": 5, "magnetic_order": "none"}, "notes_on_the_results": {"notes": ["The Born charges, as means over directions and each element's atoms, are 2.72 for Sr, 6.86 for Ti, 4.31 for V and −2.28 for O. A line's dipole needn't follow from the mean Born charges, since their principal values run from 5.06 to 7.79 for Ti and from −5.52 to −0.76 for O.", "The remaining notes are on the crystal's structure and ground state.", "The crystal lies 5 meV per atom above another structure of this formula, one built by analogy with a form of SrTiP₂O₈, in space group C2/c."]}, "run_times": {"this_property": ["r²SCAN DFPT Γ-point phonons, permittivity and Born charges with their ground state (12 atoms, 96 k-points, further k-points of its own for the field's response): 34 s on 16 vCPUs (AMD EPYC)."]}}